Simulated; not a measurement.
{"formula": "Li3NiCoMnO6", "space_group": "C2", "property": "relaxed structure and ground state", "method": {"name": "PBEsol", "program": "dft", "in_general": "The crystal is relaxed with density functional theory in a plane-wave PAW code, using PBEsol, a GGA functional, with spin. DFT starts from a learned potential's guess (PET-MAD or PET-OMat) where that lies near the starting structure, and from the starting structure too where the guess goes far. A few collinear magnetic orders are tried wherever a moment survives, and the relaxation keeps the starting symmetry unless such an order lowers it. All this is at 0 K, for perfectly ordered crystals, without zero-point energy, spin–orbit coupling, a Hubbard U or long-range dispersion forces.", "caveats": ["The real crystal has Ni, Co and Mn mixed on one site. This is an ordered model of it."]}, "values": {"volume_Å3_per_atom": 8.22, "density_g_per_cm3": 4.87, "formation_energy_eV_per_atom": -1.633, "band_gap_eV": 0.81, "least_direct_gap_eV": 0.81, "magnetic_order": "antiferromagnetic", "net_spin_moment_μB_per_formula_unit": 0.0, "largest_atomic_spin_moment_μB": 2.37}, "structure": {"cell": {"a": 4.917, "b": 8.546, "c": 4.975, "beta": 109.34}, "sites": [["Li", "2a", 0, 0, 0], ["Li", "2a", 0, 0.3295, 0], ["Li", "2a", 0, 0.6709, 0], ["Ni", "2b", 0, 0.1651, 0.5], ["Co", "2b", 0, 0.8328, 0.5], ["Mn", "2b", 0, 0.4999, 0.5], ["O", "4c", 0.2247, 0.6659, 0.7259], ["O", "4c", 0.2494, 0.4903, 0.2766], ["O", "4c", 0.2478, 0.3417, 0.7216]], "relaxed_in": "PBEsol", "starting_structure": "a calculated one from the Materials Project", "before_relaxation": {"space_group": "C2", "cell": {"a": 5.041, "b": 8.854, "c": 5.12, "beta": 108.85}, "sites": [["Li", "2a", 0, 0, 0], ["Li", "2a", 0, 0.3322, 0], ["Li", "2a", 0, 0.6652, 0], ["Ni", "2b", 0, 0.1656, 0.5], ["Co", "2b", 0, 0.8304, 0.5], ["Mn", "2b", 0, 0.4996, 0.5], ["O", "4c", 0.2273, 0.658, 0.7309], ["O", "4c", 0.2406, 0.496, 0.2742], ["O", "4c", 0.2451, 0.3435, 0.7255]]}}, "notes_on_the_results": {"notes": ["Relaxed Li₃NiCoMnO₆: space group C2, 12 atoms in the primitive cell, 8.22 Å³ per atom, 4.87 g/cm³", "Neighbours: Li1, Li2 and Li3 have 6 O at 2.02 to 2.16 Å [LiO₆ octahedron, angles 83 to 97°]. Ni has 6 O (4 at 2.02 and 2 at 2.03 Å) [NiO₆ octahedron, angles 83 to 96°]. Co has 6 O (4 at 1.91 and 2 at 1.92 Å) [CoO₆ octahedron, angles 84 to 93°]. Mn has 6 O (4 at 1.91 and 2 at 1.92 Å) [MnO₆ octahedron, angles 84 to 93°]. O1, O2 and O3 have 1 Mn at 1.91 to 1.92 Å, 1 Co at 1.91 to 1.92 Å, 3 Li at 2.02 to 2.16 Å and 1 Ni at 2.02 to 2.03 Å. The shortest Li–Li distance is 2.81 Å, Ni–Mn 2.84 Å, Ni–Co 2.84 Å, Co–Mn 2.84 Å, Li–Co 2.85 Å, Li–Ni 2.86 Å and Li–Mn 2.86 Å.", "Formation energy: −1.633 eV per atom, from bcc Li (space group Im-3m), ferromagnetic fcc Ni (space group Fm-3m), ferromagnetic hcp Co (space group P6_3/mmc), α-Mn (space group I-43m, taken as ferrimagnetic, unlike the real metal) and O₂ molecules.", "Magnetism: antiferromagnetic, with no net moment. Spins are opposed in half of the Mn–Ni pairs at 2.84 Å and in all at 2.86 Å. The spins form (1 1 −1) layers 1.2 to 2.4 Å apart, two up and two down. The moments within atomic spheres, whose radii are about 0.4 of each atom's shortest bond and so grow with it, are Ni ±1.45; Mn ±2.37; O1 ±0.09 and ±0.06; O2 ±0.09 and ±0.06; O3 ±0.06 μB.", "This is the lowest state found from 18 collinear starts. On the structure relaxed from parallel spins, rougher runs with fewer k-points give the states these energies in meV per Ni or Mn atom, by the share of pairs that are opposed: this order (2/3 of Mn–Ni at 2.84 Å, half at 4.98 Å and all of Ni–Ni at 4.99 Å), −9.8; 2/3 of Mn–Ni at 2.84 Å, half at 4.98 Å and none of Ni–Ni at 4.99 Å, −9.7; 2/3 of Mn–Ni at 2.84 Å, none at 4.98 Å and all of Ni–Ni at 4.99 Å, −9.2; all of Mn–Ni at 2.84 Å, none at 4.98 Å and all of Ni–Ni at 4.99 Å, −7.9; Mn opposed to Ni (all of Mn–Ni at 2.84 Å, all at 4.98 Å and none of Ni–Ni at 4.99 Å), −7.3; parallel, 0. With each relaxed and with the full k-points, this state lies 14.7 meV per Ni or Mn atom below parallel spins. The list leaves out further states, from −9.0 up.", "This order strains the crystal by up to 0.4% and shifts atoms by up to 0.01 Å, which is averaged out in the structure above.", "Band gap (PBEsol): 0.81 eV, direct. That is in the zone of the magnetic cell, which is twice as large as the crystal's primitive cell and folds its bands."]}, "run_times": {"this_calculation": ["PBEsol single point, 20 runs: from 7 s (12 atoms, 5×5×5 k-mesh, light settings) to 29 s (24 atoms, 60 k-points, spin-polarised, light settings) on 4 vCPUs, summing to 6.0 min.", "PBEsol single point, 11 runs (spin-polarised): from 7 s (24 atoms, 96 k-points, light settings) to 37 s (24 atoms, 256 k-points) on 16 vCPUs (AMD EPYC), summing to 3.0 min.", "PBEsol relaxation, 5 runs (spin-polarised): from 8 s (12 atoms, 192 k-points, 6 steps) to 28 s (24 atoms, 90 k-points, 5 steps) on 16 vCPUs (AMD EPYC), summing to 85 s.", "PBEsol single point with band energies, 2 runs (24 atoms, 256 k-points, spin-polarised): 34 s (bands at 22 k-points) and 65 s (bands at 324 k-points) on 16 vCPUs (AMD EPYC).", "Together these used 2.0 vCPU-hours."]}}